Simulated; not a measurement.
{"property": "how strain changes a hop's barrier", "host": "WC-type TaN", "formula": "TaN", "defect": "Co on a site of Ta paired with a vacancy of Ta", "symbol": "Co_Ta–v_Ta", "method": "Plane-wave PAW DFT, in a supercell of 96 sites with 5×5×4 k-points, Methfessel–Paxton smearing of 0.2 eV and the defect's own symmetry, at 0 K and without vibrations, dispersion or spin–orbit coupling. The starts are the lowest form and the highest saddle of the lowest path for long-range travel that a search with elastic bands had found in r²SCAN, without strain and with an older build. That path keeps the vacancy within 4.2 Å of the guest. PBEsol relaxed the atoms to 0.005 eV/Å without strain, and to 0.01 at each strain of the series. The saddle, to twice those forces, came from a minimum-mode search on 2×2×2 k-points that tested its curvature and order once but not its ends, and was mostly followed by relaxations across that mode and our own Newton steps along it. r²SCAN and RPBE each moved the atoms again, without strain. Each method has its own lattice and elastic constants, and its cutoff's middle is 510 eV in PBEsol, 570 eV in r²SCAN and 510 eV in RPBE. Each relaxed cell was searched for lower electronic states of that symmetry. A strained one starts from the unstrained structure and magnetic order, so another form may come lower under strain. Dipoles come from the stress less the perfect supercell's, averaged over the defect's own symmetry.", "known_error": "This kind missed its check against measurements. The main methods missed five measured migration volumes, all small and four of them in metals, by 93% of their mean size on average, and one in its sign. PBEsol came within 15% on average of ten activation volumes of diffusion in Cu, Ag, Au and Al, but those are mostly the vacancy's formation. Five interstitials' anisotropies at rest in bcc metals came within 4% on average, though four were measured only as one range. No compound or saddle's anisotropy was checked. The k-mesh suits the barrier and the migration volume, in which its error mostly cancels, but is coarse for each state's own relaxation volume and dipole. ", "definitions": "Strain and stress are positive in tension. The conventional cell's a lies along x and its b in the plane of x and y, and tensors are listed as xx, yy, zz, yz, xz and xy. The elastic dipole is minus the formation energy's slope in the strain, with the atoms' chemical potentials fixed. The relaxation volume is that energy's slope in the pressure, where 1 Å³ is 6.24 meV/GPa. It's the crystal's change of volume at a fixed number of sites. An atom's listed neighbours are only its nearest, and may leave out bonds that are over about a tenth longer. So these volumes and the series leave out the new site that a vacancy's atom may take elsewhere, which its formation volume and enthalpy would include. The barrier is the saddle's energy over the lowest form's, which needn't lie beside it, and leaves out the defect's formation. The migration dipole is the saddle's less the mean over the lowest form's orientations, and a positive migration volume means that pressure raises the barrier. Under biaxial strain the crystal is a film on the named plane with a free face, and under uniaxial stress a bar along the named direction with free sides, both by linear elasticity. Slopes are for the printed orientation under each equivalent plane or direction. The series takes at each sign the one that lowers the energy most, as if the defect could turn, and does so for the form and the saddle separately, so it gives the easiest copy of this hop, which needn't be enough for long-range travel. The barrier's slopes hold only while a strain splits the lowest form's orientations by less than kT.", "notes": ["In this host the slopes under biaxial strain or uniaxial stress may depend on the k-mesh. In three of eight repeats on a finer k-mesh in non-cubic metals, a single defect's slope under biaxial strain or uniaxial stress moved by 12 to 17%, while its volume held.", "Another form lay within 0.15 eV of the lowest, and could fall below it under strain.", "Without strain, one such path runs only within one plane, or any equivalent one, and the search found none as low that spreads further.", "In PBEsol the program doubted the state or energy of the lowest form (changed_orbitals)."], "host_crystal": {"space_group": "P-6m2", "a_b_c_Å": {"PBEsol": [2.924, 2.924, 2.871], "r²SCAN": [2.936, 2.936, 2.885], "RPBE": [2.964, 2.964, 2.913]}, "volume_per_atom_Å3": {"PBEsol": 10.63, "r²SCAN": 10.77, "RPBE": 11.08}, "bulk_modulus_GPa": {"PBEsol": 359, "r²SCAN": 356, "RPBE": 319}, "elastic_constants_in_PBEsol_GPa": {"C11": 666, "C12": 216, "C13": 156, "C33": 852, "C44": 254, "C66": 225}}, "lowest_form": {"structure_in_PBEsol": {"point_group_within_0.04_Å": "m", "in_words": "One Co has 6 N at 2.18 to 2.35 Å, and lies on a site of Ta, which in the perfect crystal has 6 neighbours at a mean 2.22 Å. A site of Ta, which in the perfect crystal has 6 neighbours at a mean 2.22 Å, is empty, with 6 N at 2.30 to 2.33 Å from its middle. The largest moments, in μB, are 1.52 on Co.", "nearest_atoms_Å": ["Co -1.51 -0.05 0.00", "N -2.94 -0.84 -1.45", "N -2.94 -0.84 1.45", "N 0.01 -0.84 -1.49", "N 0.01 -0.84 1.49", "N 1.50 1.83 -1.47", "N 1.50 1.83 1.47", "N 3.07 -0.86 -1.47", "N 3.07 -0.86 1.47", "N -1.40 1.80 -1.45", "N -1.40 1.80 1.45"]}, "change_in_the_cell's_moment_μB": {"PBEsol": 2.0, "r²SCAN": 2.8, "RPBE": 2.4}, "guest's_moment_μB": {"PBEsol": 1.5, "r²SCAN": 2.0, "RPBE": 1.7}, "Bader_charges_and_volumes_in_PBEsol": "Co +0.54 e and 10.8 Å³; the perfect host's N -1.57 e and 9.6 Å³; the perfect host's Ta +1.57 e and 11.6 Å³", "elastic_dipole_eV": {"PBEsol": [-6.3, -9.4, -32.9, 0.0, 0.0, 0.0], "r²SCAN": [-5.4, -8.5, -32.9, 0.0, 0.0, 0.4], "RPBE": [-4.1, -6.6, -30.0, 0.0, 0.0, 0.1]}, "relaxation_volume_Å3": {"PBEsol": -6.8, "r²SCAN": -6.6, "RPBE": -6.3}}, "saddle": {"structure_in_PBEsol": {"point_group_within_0.04_Å": "m", "in_words": "One Co has 2 N at 2.12 Å and 3 N at 2.29 to 2.31 Å, and lies 0.25 Å from a site of Ta, which in the perfect crystal has 6 neighbours at a mean 2.22 Å. One Ta lies between the sites, with 2 N at 1.92 to 1.93 Å. A site of Ta, which in the perfect crystal has 6 neighbours at a mean 2.22 Å, is empty, with 6 N at 2.23 to 2.35 Å from its middle. A second has the same distances. The largest moments, in μB, are 1.16 on Co.", "nearest_atoms_Å": ["Co -1.83 1.05 0.10", "Ta 0.71 -0.41 -0.05", "N -0.21 0.12 -1.64", "N -0.25 0.15 1.53", "N -1.62 2.70 1.44", "N -3.14 0.05 1.44", "N 1.36 -2.39 1.39", "N 2.75 0.02 1.39", "N 1.36 -2.39 -1.44", "N 2.75 0.02 -1.44", "N -1.60 2.69 -1.48", "N -3.14 0.04 -1.48", "N -1.72 -2.47 -1.51", "N -1.73 -2.47 1.45", "N 1.28 2.73 -1.51", "N 1.27 2.73 1.45"]}, "change_in_the_cell's_moment_μB": {"PBEsol": 2.0, "r²SCAN": 2.8, "RPBE": 2.6}, "guest's_moment_μB": {"PBEsol": 1.2, "r²SCAN": 1.5, "RPBE": 1.3}, "Bader_charges_and_volumes_in_PBEsol": "Co +0.45 e and 11.1 Å³; Ta +1.96 e and 13.1 Å³", "elastic_dipole_eV": {"PBEsol": [5.0, -3.5, -28.4, 1.0, -1.7, -7.4], "r²SCAN": [7.2, -0.8, -28.3, 0.5, -0.9, -6.9], "RPBE": [7.4, -0.2, -25.7, 0.6, -1.1, -6.6]}, "relaxation_volume_Å3": {"PBEsol": -3.5, "r²SCAN": -2.7, "RPBE": -2.6}}, "hop": {"largest_moves_between_its_ends": "Ta by (1.3, 2.3, 0.0) Å", "barrier_eV": {"PBEsol": 2.94, "r²SCAN": 2.92, "RPBE": 2.71}, "migration_dipole_eV": {"PBEsol": [12.8, 4.3, 4.4, 1.0, -1.7, -7.4], "r²SCAN": [14.1, 6.1, 4.6, 0.5, -0.9, -6.9], "RPBE": [12.7, 5.1, 4.2, 0.6, -1.1, -6.6]}, "migration_volume_Å3": {"PBEsol": 3.3, "r²SCAN": 3.8, "RPBE": 3.8}, "slopes_of_the_barrier": {"meV_per_%_of_biaxial_strain": {"(0 0 1)": {"PBEsol": -155, "r²SCAN": -186, "RPBE": -164}}, "meV_per_%_of_strain_under_uniaxial_stress": {"[1 0 0], [0 1 0]": {"PBEsol": -110, "r²SCAN": -118, "RPBE": -107}, "[1 1 0]": {"PBEsol": 56, "r²SCAN": 37, "RPBE": 40}}}, "classical_rates_with_an_assumed_prefactor_of_1e13_per_s": {"at_400_°C": {"log10_of_hops_per_s": {"PBEsol": -9.0, "r²SCAN": -8.8, "RPBE": -7.3}, "factor_at_1_GPa_of_pressure": {"PBEsol": 0.7, "r²SCAN": 0.66, "RPBE": 0.67}, "range_of_the_methods_in_decades": 1.7}}}, "agreement_of_the_methods": "Each of the defect's volumes and slopes has 3 methods. Of the 6 that aren't close to zero, they agree on every sign, and their range is a median 15% of the largest size.", "series_in_PBEsol": {"hydrostatic_pressure": {"volume_change_%": [-1.5, 0.0, 1.5], "pressure_GPa": [5.57, 0.0, -5.19], "lowest_form": {"mean_distance_from_Co_to_its_6_nearest_N_Å": [2.25, 2.27, 2.29], "mean_distance_from_an_empty_site_of_Ta_to_its_neighbours_Å": [2.292, 2.311, 2.33]}, "saddle": {"mean_distance_from_Co_to_its_5_nearest_N_Å": [2.22, 2.229, 2.243], "mean_distance_from_an_empty_site_of_Ta_to_its_neighbours_less_any_that_has_left_its_site_Å": [2.28, 2.299, 2.316]}, "barrier_eV": [3.05, 2.94, 2.83]}, "biaxial_strain_on_(0 0 1)": {"strain_%": [-2.0, -1.0, 0.0, 1.0, 2.0], "stress_GPa": [-17.87, -8.59, 0.0, 7.93, 15.24], "volume_change_per_unit_strain": 1.63, "lowest_form": {"mean_distance_from_Co_to_its_6_nearest_N_Å": [2.233, 2.25, 2.27, 2.294, 2.319], "mean_distance_from_an_empty_site_of_Ta_to_its_neighbours_Å": [2.275, 2.293, 2.311, 2.33, 2.349]}, "saddle": {"mean_distance_from_Co_to_its_5_nearest_N_Å": [2.201, 2.214, 2.229, 2.254, 2.272], "mean_distance_from_an_empty_site_of_Ta_to_its_neighbours_less_any_that_has_left_its_site_Å": [2.274, 2.287, 2.299, 2.31, 2.324]}, "barrier_eV": [3.197, 3.082, 2.94, 2.773, 2.591]}, "uniaxial_stress_along_[1 0 0]_unless_another_is_named": {"strain_%": [-1.0, 0.0, 1.0], "stress_GPa": [-6.01, 0.0, 5.63], "volume_change_per_unit_strain": 0.58, "lowest_form": {"direction": ["[1 1 0]", null, "[1 0 0]"], "mean_distance_from_Co_to_its_6_nearest_N_Å": [2.262, 2.27, 2.275], "mean_distance_from_an_empty_site_of_Ta_to_its_neighbours_Å": [2.305, 2.311, 2.317]}, "saddle": {"direction": ["[1 1 0]", null, "[1 0 0]"], "mean_distance_from_Co_to_its_5_nearest_N_Å": [2.223, 2.229, 2.237], "mean_distance_from_an_empty_site_of_Ta_to_its_neighbours_less_any_that_has_left_its_site_Å": [2.292, 2.299, 2.301]}, "barrier_eV": [2.891, 2.94, 2.846]}}, "run_times": ["PBEsol relaxation and search for lower states of the perfect supercell, in the DFT code (96 atoms): 102 s on 32 vCPUs (AMD EPYC).", "PBEsol relaxation and search for lower states, in the DFT code (95 atoms): 2,210 s on 32 vCPUs (AMD EPYC 9755).", "PBEsol relaxations and searches for lower states under strain of the perfect supercell, in the DFT code, 4 runs (96 atoms): 244 to 981 s each on 32 vCPUs (AMD EPYC, Intel Xeon).", "PBEsol relaxations and searches for lower states under strain, in the DFT code, 3 runs (95 atoms): 3,059 to 5,651 s each on 32 vCPUs (Intel Xeon).", "PBEsol saddle search, in the DFT code (95 atoms): 2,410 s on 32 vCPUs (AMD EPYC 9755).", "PBEsol saddle search and search for lower states, in the DFT code (95 atoms): 767 s on 32 vCPUs (Intel Xeon).", "PBEsol saddle searches and searches for lower states under strain, in the DFT code, 3 runs (95 atoms): 2,314 to 4,098 s each on 32 vCPUs (AMD EPYC).", "PBEsol saddle searches and searches for lower states under strain, in the DFT code, in which at least one calculation stopped for want of memory, 2 runs (95 atoms): 1,385 to 3,636 s each on 32 vCPUs (Intel Xeon).", "r²SCAN relaxation and search for lower states of the perfect supercell, in the DFT code (96 atoms): 177 s on 32 vCPUs (AMD EPYC).", "r²SCAN relaxation and search for lower states, in the DFT code (95 atoms): 1,652 s on 32 vCPUs (AMD EPYC).", "r²SCAN saddle search and search for lower states, in the DFT code (95 atoms): 1,171 s on 32 vCPUs (AMD EPYC).", "RPBE relaxation and search for lower states of the perfect supercell, in the DFT code (96 atoms): 99 s on 32 vCPUs (AMD EPYC).", "RPBE relaxation and search for lower states, in the DFT code (95 atoms): 1,682 s on 32 vCPUs (AMD EPYC).", "RPBE saddle search and search for lower states, in the DFT code (95 atoms): 813 s on 32 vCPUs (AMD EPYC)."]}